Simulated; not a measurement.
{"formula": "LiCl", "space_group": "Fm-3m", "property": "the gap in a hybrid whose exact exchange follows the crystal's screening at every distance", "method": {"name": "a range-separated dielectric-dependent hybrid, starting from the crystal as relaxed in r²SCAN", "program": "dft", "run_in": "DD-RSH-CAM", "in_general": "DD-RSH-CAM (Chen et al., 2018, Phys. Rev. Materials 2, 073803) has full exact exchange at short range, and at long range a share 1/ε∞, by r²SCAN. Elements beyond Ni bring spin–orbit coupling, except beside some lanthanides. Zero-point motion is omitted. On 37 semiconductors without O or Cu, at measured cells, its mean error was 0.16 eV, and plain HSE06's 0.22. Many oxides' gaps are 0.5 to 1 eV too wide. The DFT code gives the permittivity, the screening and the levels. Our own scripts fit the range, and find the band edges, taking levels between the k-mesh's points from a like hybrid of shorter range."}, "notes": ["The DFT code calculated the crystal as relaxed in r²SCAN, with no atom moved, and made its orbitals self-consistent in the dielectric-dependent hybrid DD-RSH-CAM. Here its share of exact exchange falls from 100% at short range to 35.4% at long range, and the rest is PBE's. The share is half way down when two electrons are 0.37 Å apart.", "The share at long range is the inverse of the electronic permittivity, which by perturbation theory in r²SCAN is 2.83."], "values": {"band_gap_by_DD-RSH-CAM_in_eV": 9.72, "excess_of_the_least_direct_gap_over_the_band_gap_by_DD-RSH-CAM_in_eV": 0, "electronic_permittivity_by_r²SCAN": 2.83, "inverse_range_of_the_screening_in_Å⁻¹": 1.3}, "structure": {"cell": {"a": 5.113}, "sites": [["Li", "4a", 0, 0, 0], ["Cl", "4b", 0.5, 0.5, 0.5]], "relaxed_in": "r²SCAN", "starting_structure": "a measured one from the Crystallography Open Database"}, "notes_on_the_results": {"notes": ["The inverse range, μ = 1.30 Å⁻¹, is fitted to the screening, as calculated at 136 wavevectors in the random-phase approximation on r²SCAN's bands.", "Band gap in DD-RSH-CAM, without spin–orbit coupling: 9.72 eV, direct, at Γ."]}, "run_times": {"this_calculation": ["r²SCAN DFPT permittivity and Born charges with their ground state (2 atoms, 7×7×7 k-mesh): 2 s on 4 vCPUs (Intel Xeon).", "RPA@r²SCAN dielectric matrix at one q-point with its ground state (2 atoms, 16 k-points, 300 empty bands, 150 eV screening cutoff): 1 s on 4 vCPUs (Intel Xeon).", "DD-RSH-CAM single point (2 atoms, 5×5×5 k-mesh): 9 s on 16 vCPUs (Intel Xeon).", "DD-RSH-CAM's screened stand-in single point with band energies (2 atoms, 5×5×5 k-mesh, bands at 2 k-points): 17 s on 16 vCPUs (Intel Xeon).", "Together these used 7.1 vCPU-minutes."]}}